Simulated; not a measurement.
{"formula": "Mn3(AsO4)(OH)4", "space_group": "Pnma", "property": "magnetic ordering temperature, exchange couplings and magnons", "method": {"name": "r²SCAN+U (U = 1.7 eV on Mn) fit to collinear orders' energies, with a classical Monte Carlo", "program": "The DFT code and UppASD 6.0.2", "known_error": "On oxides and fluorides with a U it was mostly too low, and came within a quarter of the measured ordering temperature for 7 of 9 in our first test but only 1 of 11 in a second, where it gave 0.1 to 2 times the measured one, and it was far too high for a ferromagnetic iodide."}, "notes": ["The couplings are from the energies of collinear orders, with the relaxed crystal held. 41 runs were made, in cells of up to 128 atoms. The k-meshes have 8 to 16 points.", "The magnons are from linear spin-wave theory without anisotropy.", "The Curie–Weiss temperature is much rougher than an ordering temperature, and can have the wrong sign where couplings compete.", "A coupling's neighbours are the number of such pairs that an atom of its first site has, on average.", "With a U the couplings and magnons may still be too strong. Classical spins order too low, which can hide that in the temperature.", "An element's sites are numbered as they come in the structure.", "The remaining notes are on the crystal's structure and ground state.", "In our tests on oxides of divalent Mn or Ni, the gap in r²SCAN with a U was mostly too narrow, by up to 1.8 eV.", "r²SCAN+U can choose the wrong magnetic order, or give one to a crystal that really has none."], "values": {"neel_temperature_K": 33, "mean_field_temperature_K": 55, "curie_weiss_temperature_K": -15, "model_keeps_the_order": true, "magnon_bandwidth_meV": 9.1, "fastest_magnon_speed_km_per_s": 1.9, "slowest_magnon_speed_km_per_s": 0.94, "mean_spins_with_what_they_induce_μB": {"Mn1": 4.0, "Mn2": 5.0}, "chief_couplings": [{"pair": "Mn1–Mn2", "distance_Å": 3.12, "neighbours": 2, "spins": "parallel", "J_meV": 3.01}, {"pair": "Mn1–Mn2", "distance_Å": 3.26, "neighbours": 2, "spins": "parallel", "J_meV": 1.42}, {"pair": "Mn1–Mn2", "distance_Å": 4.85, "neighbours": 2, "spins": "parallel", "J_meV": 0.41}, {"pair": "Mn1–Mn2", "distance_Å": 5.5, "neighbours": 2, "spins": "opposed", "J_meV": 0.18}, {"pair": "Mn1–Mn2", "distance_Å": 5.57, "neighbours": 2, "spins": "opposed", "J_meV": 0.1}, {"pair": "Mn1–Mn2", "distance_Å": 6.63, "neighbours": 2, "spins": "opposed", "J_meV": -0.61}, {"pair": "Mn1–Mn2", "distance_Å": 6.94, "neighbours": 2, "spins": "opposed", "J_meV": 0.14}, {"pair": "Mn2–Mn2", "distance_Å": 3.13, "neighbours": 1, "spins": "opposed", "J_meV": -7.52}, {"pair": "Mn2–Mn2", "distance_Å": 3.45, "neighbours": 1, "spins": "parallel", "J_meV": -0.1}, {"pair": "Mn2–Mn2", "distance_Å": 5.38, "neighbours": 2, "spins": "parallel", "J_meV": -0.39}, {"pair": "Mn2–Mn2", "distance_Å": 5.38, "neighbours": 2, "spins": "parallel", "J_meV": 0.05}, {"pair": "Mn2–Mn2", "distance_Å": 5.54, "neighbours": 2, "spins": "parallel", "J_meV": -0.05}, {"pair": "Mn2–Mn2", "distance_Å": 6.13, "neighbours": 2, "spins": "parallel", "J_meV": -0.02}, {"pair": "Mn2–Mn2", "distance_Å": 6.22, "neighbours": 2, "spins": "opposed", "J_meV": -0.64}, {"pair": "Mn2–Mn2", "distance_Å": 6.22, "neighbours": 2, "spins": "opposed", "J_meV": -0.12}, {"pair": "Mn2–Mn2", "distance_Å": 6.24, "neighbours": 1, "spins": "parallel", "J_meV": -0.11}, {"pair": "Mn2–Mn2", "distance_Å": 6.36, "neighbours": 2, "spins": "opposed", "J_meV": -0.56}, {"pair": "Mn2–Mn2", "distance_Å": 6.56, "neighbours": 2, "spins": "opposed", "J_meV": -0.08}, {"pair": "Mn1–Mn1", "distance_Å": 5.37, "neighbours": 2, "spins": "parallel", "J_meV": 0.05}, {"pair": "Mn1–Mn1", "distance_Å": 5.46, "neighbours": 4, "spins": "parallel", "J_meV": 0.03}, {"pair": "Mn1–Mn1", "distance_Å": 6.54, "neighbours": 2, "spins": "opposed", "J_meV": -1.74}]}, "structure": {"cell": {"a": 9.513, "b": 13.084, "c": 5.371}, "sites": [["Mn", "4a", 0, 0, 0], ["Mn", "8d", 0.0228, 0.1305, 0.4849], ["H", "8d", 0.1762, 0.1357, 0.0505], ["H", "8d", 0.2003, 0.522, 0.6966], ["As", "4c", 0.3489, 0.25, 0.5247], ["O", "4c", 0.1707, 0.25, 0.5546], ["O", "4c", 0.3995, 0.25, 0.2206], ["O", "8d", 0.0901, 0.6441, 0.1708], ["O", "8d", 0.0991, 0.5053, 0.6883], ["O", "8d", 0.143, 0.0821, 0.1592]], "relaxed_in": "r²SCAN+U (U = 1.7 eV on Mn)", "starting_structure": "a measured one from the Crystallography Open Database"}, "ground_state": {"method": "r²SCAN+U", "program": "dft", "energy_above_hull_meV_per_atom": 0, "magnetic_order": "antiferromagnetic"}, "notes_on_the_results": {"notes": ["They are fitted to E = −Σ J e·e over pairs of unit vectors, so a positive J favours parallel spins. There are 25 couplings, out to 7.5 Å, which take in those of longer bonds. Of the couplings, 4 are too small to tell from none, and taken as none. The fit has no separate term for 2 bonds within that reach, the shortest at 6.52 Å, so their couplings are either missing or taken in by others. The fit misses the energies by 0.02 meV per spin, where those energies span 15 meV per spin.", "All of one atom's couplings add up to: Mn1 +13.7, Mn2 +14.3 meV. In such a sum each counts as positive where it favours this order. In the model, parallel spins lie 8.3 meV per spin above this order, with the structure held.", "In the model this order is stable against every small turn, so no spiral, canting or other order lies lower.", "With the same couplings, quantum spins that all had one S would have mean-field and Curie–Weiss temperatures (S + 1)/S times as large as these classical ones. But the model's moments differ in size, and if the real spins do too, no such factor holds."]}, "run_times": {"this_property": ["r²SCAN+U single point, 41 runs (spin-polarised): from 15 s (64 atoms, 16 k-points) to 2.2 min (128 atoms, 8 k-points) on 16 vCPUs, summing to 36 min.", "UppASD, classical Heisenberg Monte Carlo temperature scan with the model's ground state and spin waves (12 spins and 148 couplings per cell, supercells of some thousands of spins): 48 s on 16 vCPUs (AMD EPYC).", "Together these used 9.8 vCPU-hours."]}}